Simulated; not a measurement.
{"formula": "Cu3Nb2O8", "space_group": "P-1", "property": "relaxed structure and formation energy", "method": {"name": "r²SCAN", "program": "dft", "known_error": "On oxides and halides in our tests, it missed measured formation enthalpies by 0.07 eV per atom and volumes by 1% on average. Its competing phases and elements may have used any of our builds. Put on one zero, their energies agreed within 0.13 meV per atom in nine of ten, but about one magnetic run in fifty ended in another state."}, "notes": ["A learned potential took the relaxation's first steps, and DFT finished it. No distortion of lower symmetry was looked for, except any that an order of spins or orbitals brings, so the crystal may be unstable against one.", "The hull is built from a list of measured and predicted phases of these elements, in the same method. Most of those were relaxed by a learned potential and then loosely by DFT, which in a few left the potential's cell as it was.", "In our tests the cohesive energies of 22 transition metals missed by 0.4 eV per atom on average, and a compound carries its elements' errors in proportion.", "A label such as Cu1 counts that element's sites, in the structure's order.", "The formation energy is relative to fcc Cu, bcc Nb and O₂ molecules.", "Its gap is called direct or indirect in the zone of the magnetic cell, which is twice as large as the crystal's primitive cell and folds its bands.", "r²SCAN can choose the wrong magnetic order, or give one to a crystal that really has none."], "caution": "Some of these results are doubtful; see the notes after them.", "values": {"formation_energy_eV_per_atom": -1.883, "energy_above_hull_meV_per_atom": 28, "cohesive_energy_eV_per_atom": 5.52, "band_gap_eV": 1.08, "gap_is_direct": false, "least_direct_gap_eV": 1.14, "density_g_per_cm3": 5.59, "volume_Å3_per_atom": 11.52, "magnetic_order": "antiferromagnetic", "kind_of_order_is_decided_in_this_method": true, "net_moment_μB_per_formula_unit": 0.0, "dimensions_of_bonding": 3, "is_polar": false, "nearest_neighbours_Å": {"Nb–O": 1.85, "Cu–O": 1.91}, "neighbours": {"Cu1": "6 O (2 at 1.91, 2 at 1.94 and 2 at 2.75 Å) [CuO₄ square, angles 85 to 95°]", "Cu2": "5 O (4 at 1.93 to 2.00 and 1 at 2.27 Å) [distorted CuO₅ square pyramid; 1 more O at 2.81 Å]", "Nb": "6 O at 1.85 to 2.34 Å [NbO₆ octahedron, uneven bonds, angles 75 to 105°]", "O1": "2 Nb at 1.89 and 2.34 Å and 1 Cu at 1.93 Å", "O2": "3 Cu (1 at 1.91, 1 at 1.96 and 1 at 2.27 Å) and 1 Nb at 1.99 Å", "O3": "1 Nb at 1.85 Å and 2 Cu at 1.94 and 2.00 Å", "O4": "2 Nb at 1.97 and 2.10 Å and 2 Cu at 1.99 and 2.75 Å"}, "shortest_distances_of_other_pairs_Å": {"Cu–Cu": 2.91, "Cu–Nb": 2.97, "Nb–Nb": 3.18}, "lowest_mixture_of_other_formulas": [{"formula": "Nb2O5", "space_group": "C2/c", "share_of_atoms": 0.538, "formation_energy_eV_per_atom": -2.889, "structure_is_from": "the Materials Project"}, {"formula": "CuO", "space_group": "C2/c", "share_of_atoms": 0.462, "formation_energy_eV_per_atom": -0.771, "structure_is_from": "the Materials Project"}], "energy_above_that_mixture_meV_per_atom": 28}, "measured": ["The measured magnetic order is antiferromagnetic, in an incommensurate, coplanar helicoidal pattern, at 1.6 K, by neutron diffraction, on a powder (Johnson et al., arXiv:1106.4699, 2011).", "The measured ordered moment of its Cu atoms is 0.89 μB, the larger of two copper sites' moments, at 1.6 K, by neutron diffraction, on a powder (Johnson et al., arXiv:1106.4699, 2011).", "The measured Néel temperature is 26.5 K, from the magnetic susceptibility, on a single crystal (Johnson et al., arXiv:1106.4699, 2011).", "The measured spontaneous polarisation is 0.00178 μC/cm², induced by helicoidal magnetic order in a otherwise centrosymmetric crystal, at 10 K, from the pyroelectric current (Johnson et al., arXiv:1106.4699, 2011).", "A real order can be non-collinear, or repeat over a longer distance than any of the few arrangements that are calculated.", "An ordered moment that is measured by neutrons includes the orbital part, and in an antiferromagnet is lowered by zero-point fluctuations of the spins, while a calculated one is the spin within a sphere.", "Measured on Nb2Cu3O8 (P-1): band gap 2.5 eV (film, 145 nm, 295 K, UV-vis absorption edge)."], "structure": {"cell": {"a": 5.185, "b": 5.467, "c": 6.037, "alpha": 73.08, "beta": 82.57, "gamma": 66.14}, "sites": [["Cu", "1a", 0, 0, 0], ["Cu", "2i", 0.4613, 0.0685, 0.24], ["Nb", "2i", 0.2202, 0.542, 0.6538], ["O", "2i", 0.1711, 0.3112, 0.4008], ["O", "2i", 0.2384, 0.2021, 0.8987], ["O", "2i", 0.2655, 0.7448, 0.833], ["O", "2i", 0.3621, 0.7379, 0.3689]], "relaxed_in": "r²SCAN", "before_relaxation": {"source": "a calculated one from the Materials Project", "space_group": "P-1", "cell": {"a": 5.259, "b": 5.526, "c": 6.214, "alpha": 73.53, "beta": 81.79, "gamma": 66.66}, "sites": [["Cu", "1a", 0, 0, 0], ["Cu", "2i", 0.4637, 0.0669, 0.2464], ["Nb", "2i", 0.2182, 0.542, 0.6539], ["O", "2i", 0.17, 0.3142, 0.3988], ["O", "2i", 0.2388, 0.2004, 0.8928], ["O", "2i", 0.2628, 0.7457, 0.8329], ["O", "2i", 0.369, 0.7374, 0.3759]]}}, "notes_on_the_results": {"notes": ["Through its 6 O, Cu1 shares edges with 4 Cu, and corners with 8 Nb. Through its 5 O, Cu2 shares edges with 3 Cu and 1 Nb, and corners with 5 Nb. Through its 6 O, Nb shares edges with 1 Cu and 2 Nb, and corners with 9 Cu.", "Learned potentials relaxed some other structures of this formula and put them higher, and DFT didn't calculate them. The nearest is in space group P2_1/c, and is estimated to lie about 75 meV per atom higher.", "The relaxed crystal is itself among the listed phases, one from the Materials Project, and the Materials Project or the COD lists a sample in its space group.", "Without a U, the gap in r²SCAN of a compound with moments on an open d shell can be several times too narrow."]}, "run_times": {"relaxation_and_ground_state": ["r²SCAN single point, 2 runs (13 atoms): 13 s (140 k-points, light settings) and 19 s (75 k-points, spin-polarised) on 4 vCPUs (AMD EPYC).", "r²SCAN single point, 27 runs (spin-polarised): from 6 s (13 atoms, 140 k-points, light settings) to 32 s (13 atoms, 288 k-points) on 16 vCPUs (AMD EPYC), summing to 6.4 min.", "r²SCAN relaxation, 3 runs (spin-polarised): from 12 s (13 atoms, 75 k-points, 6 steps) to 56 s (26 atoms, 144 k-points, 6 steps) on 16 vCPUs, summing to 95 s.", "r²SCAN single point with band energies, 2 runs (26 atoms, 144 k-points, spin-polarised): 36 s (bands at 146 k-points) and 44 s (bands at 90 k-points) on 16 vCPUs (AMD EPYC).", "Together these used 2.5 vCPU-hours."]}}